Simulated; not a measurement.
{"formula": "NpRhIr2B2", "space_group": "Cmmm", "property": "Bader charges", "method": {"name": "r²SCAN, with Bader's analysis of the density", "program": "our DFT code", "known_error": "In our tests on over 100 crystals, our DFT code's and VASP's mean charges of an element differed by 0.01 e in the median, and by about 0.3 e at most, in perchlorates, where our DFT code's match a calculation with all the electrons."}, "notes": ["A Bader charge is not an oxidation state: in a salt it's usually smaller, and in an alloy it also counts how the atoms share the space.", "Our own script averages the atoms' charges, and gives any maximum of the density on a bond between two like atoms of a non-metal or metalloid to those atoms.", "Electrons between the atoms, as in an electride, count as an atom's unless the density has a maximum there.", "The values leave out spin–orbit coupling.", "The remaining notes are on the crystal's structure and ground state.", "A partly filled 5f shell has several states in r²SCAN, and a calculation can end in one that is up to 0.1 eV per atom above the lowest, with another gap and another ranking of the magnetic orders. In our tests, r²SCAN's volumes for metals with moments on uranium, plutonium or americium ran from 6% too small to 15% too large.", "The ground state's moments on neptunium are the spins alone, without the orbital moments that spin–orbit coupling brings. The real moments on neptunium, and their order, may be quite different, and in many such metals they vanish.", "DFT can miss strong correlation in the 5f bands of neptunium, so the real states at the Fermi level may be quite different.", "r²SCAN can give a metal moments that are too large, or that the real one lacks, and can choose the wrong order."], "caution": "The crystal's structure or ground state is in some doubt; see the notes after the results.", "structure": {"cell": {"a": 5.518, "b": 9.505, "c": 3.075}, "sites": [["Np", "2a", 0, 0, 0], ["Rh", "2c", 0.5, 0, 0.5], ["Ir", "4f", 0.25, 0.25, 0.5], ["B", "4i", 0, 0.3337, 0]], "relaxed_in": "r²SCAN", "starting_structure": "a guess, made by putting other elements into another crystal's structure, and relaxing or resizing it with learned potentials"}, "values": {"mean_charges_e": {"Np": 1.47, "Rh": -0.32, "Ir": -0.57, "B": 0.0}, "mean_basin_volumes_Å3": {"Np": 18.2, "Rh": 14.8, "Ir": 16.7, "B": 7.1}}, "ground_state": {"method": "r²SCAN", "program": "our DFT code", "energy_above_hull_meV_per_atom": 0, "magnetic_order": "ferromagnetic", "kind_of_order_is_decided_in_this_method": false}, "notes_on_the_results": {"notes": ["The remaining notes are on the crystal's structure and ground state.", "The magnetic order is undecided, since the lowest states are too close to rank with confidence."]}, "run_times": {"this_property": ["Our DFT code, r²SCAN single point with Bader charges (6 atoms, 1,080 k-points, spin-polarised): 52 s on 4 vCPUs (AMD EPYC)."]}}